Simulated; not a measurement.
{"case": "Bi in place of Ge or Si at the interface of Si₀.₅Ge₀.₅ on Ge(001)", "method": "The results below are calculated by density functional theory, and not measured. Each follows the name of its functional. The learned potential PET-MAD relaxed 181 starting structures. From its lowest and displacements of the best, r²SCAN in our DFT code (PAW, 500 eV, Gaussian smearing of 0.1 eV) relaxed 23 to 0.02 eV/Å on a shifted 3×3 k-mesh, and gave the listed sites' values on 7×7. The cell keeps the clean superlattice's size. HSE06, also in our DFT code, ran on the whole cell at r²SCAN's structures. Its value is its difference from r²SCAN on 3×3, added to r²SCAN's. Taking that on 2×2 instead moves the energies and shifts that are given by up to 0.01 eV. Band edges are the bulk crystal's in the same functional, placed in the cell by the potential at its atoms. For the lower density, only each region's lowest site, and any undistorted rival of a distorted one, were relaxed again by r²SCAN in a wider cell, with spin where they had it and values on 4×4. The meshes leave a change of under about 0.03 eV between the densities unresolved. A site has spin only where a moment is given. Nothing has spin–orbit coupling.", "check_against_measurements": "Eight partition energies, of B, P and As between Si or Ge and SiGe and of Be and Zn at junctions on GaAs and InP, were compared with values worked out from measured concentrations, after scaling to the measured alloy where that differed. r²SCAN had the preferred side right in all eight and missed them by 0.05 eV (root mean square), and HSE06 by 0.07 eV, against 0.12 eV for guessing no preference. Arsenic was tested only against Ge, and the values on Si are means over two ordered alloys, of which that with 25% Ge gave P no preference. No measurement tested the segregation energies to the interface itself, the shifts, the offsets, any interstitial, any other dopant or host, or any other sort of junction.", "numerical_checks": "In 13 cases at such junctions, r²SCAN single points in VASP came within 0.02 eV of our DFT code's for one segregation energy each and any shift, and a finer k-mesh moved those by up to 0.02 eV. A longer search found no lower site for that energy. In eight more, with Li, Na, Cu, Br, Tl, Pb, Sc and Cd, r²SCAN in VASP came within 0.03 eV.", "limits": "This is one ordered interface at 0 K, with one dopant atom in each cell. It has no steps, dislocations, vacancies, clusters or second phases, which can dominate a real sample, and nothing tests whether so much of the dopant would dissolve.", "interface": "Calculated figures here are r²SCAN's, unless another method is named. The cell is a coherent (001) superlattice of 28 Å of Ge and 27 Å of Si₀.₅Ge₀.₅, in the diamond structure, at r²SCAN's lattice constant of Ge (a = 5.676 Å). The Si₀.₅Ge₀.₅ is stretched by 2.3% in the plane. The Si₀.₅Ge₀.₅ is an ordered stand-in for the random alloy, in which every atom has two Ge and two Si neighbours. In r²SCAN the clean cell has a gap of only 0.28 eV on a k-mesh through Γ, so a small shift of the bands can move charge between the layers. The atoms and the period were relaxed in r²SCAN from the ideal lattice's sites. No intermixed or stepped interface was tried, and there are no dislocations.", "definitions": "The segregation energy is that of the cell with Bi on the lowest site found at the interface, less that with it on the lowest found in one side's interior, both in place of Ge or Si. It is negative where the dopant prefers the interface, which reaches from about 3.7 Å under the boundary to 2.7 Å over it. The boundary is the height at which Ge, below, meets Si₀.₅Ge₀.₅. The energies in sites count from that lowest site at the interface. Every cell is neutral and has one dopant, so in an interior too the dopants form a sheet. Its carriers can pass to the other side, 1 to 2 nm away, so that reference isn't a bulk crystal's at a set Fermi level. The shift is the rise that the dopant gives to the bands of Si₀.₅Ge₀.₅ against those of Ge, from the electrostatic potential at each side's deep atoms, followed along its slope to the boundary. Only one of the cell's two interfaces is doped. An offset is the edge of Si₀.₅Ge₀.₅ less that of Ge. Bi was also tried as an interstitial, with DFT only where the potential put that near the lowest. Sites that replace different atoms are compared at the chemical potentials that the crystals Ge and SiGe set.", "warnings": ["The alloy is one ordered arrangement. In r²SCAN two such alloys on Si departed from a steady trend with Ge by about 0.1 eV in the conduction offset and 0.06 eV in donors' energies, so smaller values needn't have a random alloy's sign."], "dopant_density_in_1e14_per_cm2": 1.55, "segregation_energy_eV": {"from the interior of Ge": {"r2SCAN": -0.08, "HSE06": -0.08}, "from the interior of Si₀.₅Ge₀.₅": {"r2SCAN": 0.03, "HSE06": 0.03}}, "band_offset_shift_eV": {"r2SCAN": null, "HSE06": null}, "lowest_site_at_the_interface": {"relaxed_in": "r2SCAN", "place": "the first atomic layer of Si₀.₅Ge₀.₅", "sort": "in place of Ge", "height_over_the_boundary_A": 0.7, "neighbours": "1 Si at 2.68 Å and 3 Ge at 2.71 to 2.72 Å", "replaces_atom": 81}, "partition_energy_eV": {"inside Si₀.₅Ge₀.₅ less inside Ge": {"r2SCAN": -0.12, "HSE06": -0.11}}, "band_offsets_eV": {"r2SCAN": {"clean": {"valence": -0.09, "conduction": -0.13}}, "HSE06": {"clean": {"valence": -0.11, "conduction": -0.23}}}, "at_a_lower_density_in_r2SCAN": {"dopant_density_in_1e14_per_cm2": 0.78, "segregation_energy_eV": {"from the interior of Ge": -0.06, "from the interior of Si₀.₅Ge₀.₅": 0.03}, "band_offset_shift_eV": null, "neighbours_at_the_interface": "1 Si at 2.67 Å and 3 Ge at 2.70 to 2.71 Å"}, "sites": [{"relaxed_in": "r2SCAN", "place": "the interior of Ge", "sort": "in place of Ge", "height_over_the_boundary_A": -14.9, "neighbours": "4 Ge at 2.71 to 2.72 Å", "replaces_atom": 37, "counts_as_the_interface": false, "energy_eV": {"r2SCAN": 0.08, "HSE06": 0.08}}, {"relaxed_in": "r2SCAN", "place": "the sixth atomic layer of Ge", "sort": "in place of Ge", "height_over_the_boundary_A": -7.8, "neighbours": "4 Ge at 2.71 to 2.72 Å", "replaces_atom": 57, "counts_as_the_interface": false, "energy_eV": {"r2SCAN": 0.08}}, {"relaxed_in": "r2SCAN", "place": "the third atomic layer of Ge", "sort": "in place of Ge", "height_over_the_boundary_A": -3.5, "neighbours": "4 Ge at 2.71 to 2.72 Å", "replaces_atom": 71, "counts_as_the_interface": true, "energy_eV": {"r2SCAN": 0.06}, "band_offset_shift_eV": {"r2SCAN": null}}, {"relaxed_in": "r2SCAN", "place": "the second atomic layer of Ge", "sort": "in place of Ge", "height_over_the_boundary_A": -2.1, "neighbours": "4 Ge at 2.71 to 2.72 Å", "replaces_atom": 75, "counts_as_the_interface": true, "energy_eV": {"r2SCAN": 0.04}, "band_offset_shift_eV": {"r2SCAN": null}}, {"relaxed_in": "r2SCAN", "place": "the first atomic layer of Ge", "sort": "in place of Ge", "height_over_the_boundary_A": -0.7, "neighbours": "1 Si at 2.68 Å and 3 Ge at 2.71 to 2.72 Å", "replaces_atom": 77, "counts_as_the_interface": true, "energy_eV": {"r2SCAN": 0.06}, "band_offset_shift_eV": {"r2SCAN": null}}, {"relaxed_in": "r2SCAN", "place": "the first atomic layer of Si₀.₅Ge₀.₅", "sort": "in place of Ge", "height_over_the_boundary_A": 0.7, "neighbours": "1 Si at 2.68 Å and 3 Ge at 2.71 to 2.72 Å", "replaces_atom": 81, "counts_as_the_interface": true, "energy_eV": {"r2SCAN": 0.0, "HSE06": 0.0}, "band_offset_shift_eV": {"r2SCAN": null, "HSE06": null}}, {"relaxed_in": "r2SCAN", "place": "the second atomic layer of Si₀.₅Ge₀.₅", "sort": "in place of Ge", "height_over_the_boundary_A": 2.0, "neighbours": "2 Si at 2.68 Å and 2 Ge at 2.72 Å", "replaces_atom": 85, "counts_as_the_interface": true, "energy_eV": {"r2SCAN": 0.01, "HSE06": 0.01}, "band_offset_shift_eV": {"r2SCAN": null, "HSE06": null}}, {"relaxed_in": "r2SCAN", "place": "the interior of Si₀.₅Ge₀.₅", "sort": "in place of Ge", "height_over_the_boundary_A": 13.0, "neighbours": "2 Si at 2.68 Å and 2 Ge at 2.71 Å", "replaces_atom": 117, "counts_as_the_interface": false, "energy_eV": {"r2SCAN": -0.03, "HSE06": -0.03}}, {"relaxed_in": "r2SCAN", "place": "the interior of Si₀.₅Ge₀.₅", "sort": "in place of Si", "height_over_the_boundary_A": 13.0, "neighbours": "2 Si at 2.68 Å and 2 Ge at 2.71 Å", "replaces_atom": 119, "counts_as_the_interface": false, "energy_eV": {"r2SCAN": 0.03}}], "change_in_an_electrons_potential_energy": {"about": "In r²SCAN, with the dopant on that lowest site: the median over the other atoms in slices of 4 Å, against the deep atoms of Ge.", "height_over_the_boundary_A": [-26, -22, -18, -13, -10, -6, -2, 2, 6, 10, 14, 18, 23, 26], "eV": [0.12, 0.08, 0.04, 0.0, -0.05, -0.09, -0.2, -0.12, 0.07, 0.18, 0.21, 0.22, 0.19, 0.16]}, "why_null": ["For r²SCAN's shift, HSE06's shift, the lower density's shift and a shift in sites: the doped cell has a partly filled band or bent bands, so that the shift depends on where it's read."], "structures": {"about": "Cartesian positions in Å, both relaxed in r²SCAN. The doped one has the lowest site at the interface, and began from PET-MAD's relaxed structure. Atoms count from 1.", "cell": [[8.0271, 0.0, 0.0], [0.0, 8.0271, 0.0], [0.0, 0.0, 55.6562]], "boundary_z": 28.35, "clean": ["Ge 0.008 -0.032 0.708", "Ge 4.022 3.981 0.708", "Ge 4.005 0.029 0.694", "Ge -0.008 4.042 0.694", "Ge 2.010 0.008 2.128", "Ge 6.024 4.022 2.128", "Ge 6.017 -0.009 2.113", "Ge 2.004 4.005 2.113", "Ge 1.998 2.010 3.546", "Ge 6.011 6.024 3.546", "Ge 2.015 6.017 3.530", "Ge 6.029 2.003 3.531", "Ge 4.017 2.008 4.949", "Ge 0.003 6.022 4.949", "Ge 4.010 6.019 4.964", "Ge -0.004 2.006 4.964", "Ge 0.001 -0.003 6.376", "Ge 4.015 4.010 6.376", "Ge 4.012 0.004 6.374", "Ge -0.001 4.017 6.374", "Ge 2.007 0.002 7.794", "Ge 6.021 4.015 7.794", "Ge 6.020 -0.001 7.792", "Ge 2.006 4.013 7.792", "Ge 2.006 2.008 9.213", "Ge 6.019 6.021 9.213", "Ge 2.008 6.020 9.210", "Ge 6.022 2.007 9.210", "Ge 4.015 2.008 10.629", "Ge 0.001 6.021 10.629", "Ge 4.013 6.021 10.631", "Ge 0.000 2.008 10.631", "Ge 0.000 0.001 12.048", "Ge 4.014 4.014 12.048", "Ge 4.014 0.002 12.049", "Ge 0.001 4.015 12.049", "Ge 2.007 0.002 13.467", "Ge 6.021 4.015 13.467", "Ge 6.021 0.001 13.467", "Ge 2.008 4.015 13.467", "Ge 2.007 2.008 14.886", "Ge 6.021 6.022 14.885", "Ge 2.008 6.022 14.885", "Ge 6.021 2.008 14.885", "Ge 4.014 2.008 16.304", "Ge 0.001 6.021 16.304", "Ge 4.014 6.022 16.304", "Ge 0.001 2.009 16.304", "Ge 0.000 0.002 17.721", "Ge 4.014 4.016 17.721", "Ge 4.015 0.002 17.723", "Ge 0.001 4.015 17.724", "Ge 2.006 0.002 19.140", "Ge 6.019 4.015 19.140", "Ge 6.023 0.002 19.142", "Ge 2.009 4.016 19.142", "Ge 2.008 2.008 20.558", "Ge 6.022 6.021 20.558", "Ge 2.007 6.023 20.560", "Ge 6.021 2.010 20.560", "Ge 4.013 2.005 21.979", "Ge 0.000 6.018 21.978", "Ge 4.016 6.025 21.976", "Ge 0.002 2.012 21.976", "Ge -0.003 0.003 23.388", "Ge 4.011 4.016 23.388", "Ge 4.018 0.000 23.404", "Ge 0.004 4.013 23.403", "Ge 1.999 -0.002 24.807", "Ge 6.013 4.011 24.807", "Ge 6.030 0.005 24.822", "Ge 2.016 4.018 24.821", "Ge 2.011 2.000 26.224", "Ge 6.025 6.013 26.224", "Ge 2.005 6.030 26.239", "Ge 6.018 2.016 26.239", "Ge 4.007 1.978 27.658", "Ge -0.007 5.991 27.659", "Ge 4.023 6.053 27.644", "Ge 0.010 2.039 27.644", "Ge -0.031 0.010 29.034", "Ge 3.982 4.023 29.034", "Si 4.040 -0.006 29.048", "Si 0.026 4.007 29.048", "Ge 2.024 -0.031 30.397", "Ge 6.037 3.982 30.397", "Si 6.000 0.026 30.411", "Si 1.986 4.040 30.411", "Ge 2.036 2.024 31.762", "Ge 6.049 6.037 31.763", "Si 1.978 6.001 31.776", "Si 5.992 1.987 31.776", "Si 4.031 1.984 33.140", "Si 0.017 5.998 33.140", "Ge 3.994 6.042 33.127", "Ge -0.020 2.029 33.127", "Ge -0.025 -0.020 34.498", "Ge 3.989 3.993 34.498", "Si 4.034 0.017 34.499", "Si 0.020 4.031 34.499", "Ge 2.027 -0.025 35.862", "Ge 6.040 3.989 35.862", "Si 5.998 0.020 35.864", "Si 1.985 4.033 35.864", "Ge 2.028 2.027 37.227", "Ge 6.042 6.040 37.227", "Si 1.984 5.998 37.229", "Si 5.997 1.986 37.229", "Si 4.032 1.985 38.594", "Si 0.019 5.999 38.593", "Ge 3.991 6.041 38.592", "Ge -0.023 2.028 38.591", "Ge -0.024 -0.022 39.957", "Ge 3.990 3.991 39.958", "Si 4.032 0.019 39.957", "Si 0.019 4.033 39.957", "Ge 2.026 -0.023 41.322", "Ge 6.041 3.991 41.322", "Si 5.998 0.020 41.322", "Si 1.984 4.034 41.322", "Ge 2.027 2.028 42.687", "Ge 6.040 6.042 42.687", "Si 1.984 5.999 42.687", "Si 5.998 1.985 42.686", "Si 4.032 1.986 44.051", "Si 0.019 5.999 44.052", "Ge 3.990 6.041 44.051", "Ge -0.024 2.028 44.051", "Ge -0.023 -0.023 45.417", "Ge 3.990 3.991 45.417", "Si 4.032 0.020 45.415", "Si 0.018 4.034 45.415", "Ge 2.028 -0.022 46.781", "Ge 6.041 3.992 46.782", "Si 5.997 0.020 46.780", "Si 1.983 4.034 46.780", "Ge 2.026 2.029 48.146", "Ge 6.039 6.043 48.146", "Si 1.984 5.998 48.144", "Si 5.998 1.985 48.144", "Si 4.033 1.988 49.509", "Si 0.019 6.002 49.509", "Ge 3.988 6.038 49.511", "Ge -0.025 2.025 49.510", "Ge -0.021 -0.023 50.881", "Ge 3.993 3.990 50.882", "Si 4.030 0.021 50.868", "Si 0.016 4.034 50.868", "Ge 2.034 -0.018 52.246", "Ge 6.048 3.996 52.246", "Si 5.991 0.019 52.233", "Si 1.977 4.032 52.233", "Ge 2.022 2.038 53.612", "Ge 6.037 6.051 53.611", "Si 1.986 5.993 53.598", "Si 5.999 1.980 53.598", "Si 4.039 2.013 54.960", "Si 0.026 6.026 54.961", "Ge 3.981 6.011 54.974", "Ge -0.033 1.997 54.974"], "doped": ["Ge -0.005 -0.055 0.746", "Ge 4.009 3.958 0.746", "Ge 3.992 0.006 0.732", "Ge -0.021 4.019 0.732", "Ge 1.997 -0.015 2.163", "Ge 6.010 3.999 2.163", "Ge 6.004 -0.032 2.148", "Ge 1.990 3.982 2.148", "Ge 1.985 1.987 3.577", "Ge 5.998 6.000 3.577", "Ge 2.003 5.993 3.562", "Ge 6.016 1.980 3.562", "Ge 4.004 1.985 4.976", "Ge -0.009 5.998 4.976", "Ge 3.997 5.996 4.993", "Ge -0.017 1.983 4.992", "Ge -0.011 -0.027 6.400", "Ge 4.002 3.987 6.401", "Ge 4.000 -0.019 6.398", "Ge -0.014 3.994 6.399", "Ge 1.994 -0.021 7.816", "Ge 6.008 3.992 7.816", "Ge 6.008 -0.024 7.813", "Ge 1.994 3.990 7.814", "Ge 1.993 1.984 9.231", "Ge 6.007 5.999 9.231", "Ge 1.996 5.998 9.229", "Ge 6.010 1.983 9.229", "Ge 4.002 1.984 10.643", "Ge -0.012 5.999 10.645", "Ge 4.001 5.999 10.646", "Ge -0.013 1.984 10.647", "Ge -0.012 -0.023 12.063", "Ge 4.002 3.991 12.058", "Ge 4.001 -0.022 12.061", "Ge -0.012 3.992 12.061", "Ge 1.996 -0.022 13.478", "Ge 6.007 3.992 13.474", "Ge 6.008 -0.022 13.478", "Ge 1.997 3.992 13.474", "Ge 1.996 1.987 14.891", "Ge 6.007 5.996 14.892", "Ge 1.997 5.997 14.891", "Ge 6.007 1.987 14.891", "Ge 4.002 1.987 16.310", "Ge -0.012 5.995 16.303", "Ge 4.002 5.998 16.310", "Ge -0.011 1.990 16.303", "Ge -0.012 -0.021 17.708", "Ge 4.002 3.993 17.729", "Ge 4.002 -0.021 17.724", "Ge -0.011 3.992 17.726", "Ge 1.987 -0.021 19.128", "Ge 6.010 3.992 19.144", "Ge 6.018 -0.020 19.130", "Ge 1.994 3.994 19.146", "Ge 1.990 1.977 20.552", "Ge 6.015 6.007 20.551", "Ge 1.988 6.009 20.554", "Ge 6.015 1.980 20.554", "Ge 4.001 1.968 21.955", "Ge -0.014 5.999 21.983", "Ge 4.003 6.019 21.951", "Ge -0.010 1.988 21.981", "Ge -0.016 -0.019 23.399", "Ge 3.997 3.996 23.322", "Ge 4.005 -0.021 23.404", "Ge -0.009 3.992 23.406", "Ge 1.989 -0.023 24.818", "Ge 5.967 3.991 24.766", "Ge 6.015 -0.016 24.834", "Ge 2.035 3.998 24.782", "Ge 2.033 2.004 26.207", "Ge 5.976 5.968 26.209", "Ge 2.030 5.985 26.224", "Ge 5.964 2.020 26.223", "Ge 3.991 1.965 27.700", "Ge -0.016 5.783 27.547", "Ge 4.011 6.022 27.688", "Ge -0.007 2.207 27.529", "Bi -0.039 -0.010 29.091", "Ge 3.968 4.001 29.091", "Si 4.030 -0.027 29.089", "Si 0.011 3.985 29.116", "Ge 2.210 -0.057 30.621", "Ge 6.017 3.959 30.467", "Si 5.792 0.008 30.626", "Si 1.977 4.021 30.477", "Ge 2.039 2.038 31.883", "Ge 6.005 5.988 31.879", "Si 1.983 5.945 31.894", "Si 5.944 1.996 31.892", "Si 4.014 1.986 33.277", "Si 0.000 5.970 33.226", "Ge 3.973 5.989 33.268", "Ge -0.044 2.012 33.214", "Ge -0.043 -0.044 34.582", "Ge 3.970 3.964 34.656", "Si 4.015 -0.005 34.592", "Si 0.002 4.010 34.595", "Ge 2.006 -0.047 35.953", "Ge 6.037 3.965 35.978", "Si 5.981 -0.003 35.953", "Si 1.952 4.011 35.979", "Ge 2.002 1.999 37.324", "Ge 6.030 6.023 37.323", "Si 1.957 5.980 37.324", "Si 5.986 1.955 37.325", "Si 4.014 1.959 38.678", "Si 0.001 5.981 38.691", "Ge 3.971 6.020 38.676", "Ge -0.042 1.997 38.691", "Ge -0.041 -0.048 40.056", "Ge 3.972 3.967 40.037", "Si 4.016 -0.004 40.042", "Si 0.002 4.009 40.043", "Ge 2.013 -0.047 41.407", "Ge 6.022 3.967 41.402", "Si 5.978 -0.004 41.407", "Si 1.968 4.010 41.401", "Ge 2.012 2.006 42.764", "Ge 6.022 6.017 42.765", "Si 1.970 5.974 42.765", "Si 5.979 1.962 42.765", "Si 4.016 1.963 44.127", "Si 0.003 5.975 44.123", "Ge 3.973 6.016 44.127", "Ge -0.040 2.005 44.123", "Ge -0.039 -0.046 45.484", "Ge 3.975 3.967 45.489", "Si 4.017 -0.003 45.485", "Si 0.003 4.010 45.484", "Ge 2.012 -0.045 46.846", "Ge 6.027 3.968 46.847", "Si 5.982 -0.003 46.844", "Si 1.967 4.010 46.846", "Ge 2.011 2.006 48.207", "Ge 6.026 6.020 48.207", "Si 1.969 5.975 48.206", "Si 5.984 1.961 48.206", "Si 4.018 1.965 49.566", "Si 0.005 5.979 49.567", "Ge 3.974 6.016 49.567", "Ge -0.040 2.002 49.568", "Ge -0.035 -0.046 50.935", "Ge 3.979 3.967 50.934", "Si 4.016 -0.002 50.921", "Si 0.002 4.012 50.921", "Ge 2.021 -0.041 52.295", "Ge 6.034 3.972 52.295", "Si 5.977 -0.004 52.282", "Si 1.963 4.009 52.282", "Ge 2.009 2.014 53.657", "Ge 6.023 6.028 53.657", "Si 1.972 5.970 53.643", "Si 5.986 1.956 53.643", "Si 4.026 1.990 55.002", "Si 0.012 6.004 55.002", "Ge 3.968 5.987 55.016", "Ge -0.046 1.974 55.016"]}, "run_times": ["r²SCAN relaxation in our DFT code, 24 runs (160 atoms): 175 to 592 s each on 16 vCPUs (AMD EPYC).", "search of the dopant's sites with the learned potential PET-MAD (160 atoms): 431 s on 16 vCPUs (AMD EPYC).", "r²SCAN single point in our DFT code, 12 runs (2 to 160 atoms): 6 to 182 s each on 16 vCPUs (AMD EPYC).", "r²SCAN single point in our DFT code, 19 runs (160 atoms): 159 to 627 s each on 32 vCPUs (AMD EPYC).", "HSE06 single point in our DFT code, 5 runs (160 atoms): 334 to 488 s each on 60 vCPUs (Intel Xeon).", "HSE06 single point in our DFT code, 5 runs (160 atoms): 147 to 291 s each on 32 vCPUs (AMD EPYC, Intel Xeon).", "r²SCAN relaxation in our DFT code, 4 runs (320 atoms): 155 to 387 s each on 32 vCPUs (AMD EPYC).", "r²SCAN single point in our DFT code, 4 runs (320 atoms): 485 to 707 s each on 60 vCPUs (Intel Xeon).", "r²SCAN band edges of a bulk crystal in our DFT code, 4 runs (2 to 8 atoms): 4 to 16 s each on 16 vCPUs (AMD EPYC).", "HSE06 band edges of a bulk crystal in our DFT code, 2 runs (2 to 8 atoms): 6 to 23 s each on 16 vCPUs (AMD EPYC)."]}